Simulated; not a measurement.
{"formula": "LiVSeS", "space_group": "P6_3mc", "property": "Bader charges", "method": {"name": "r²SCAN, with Bader's analysis of the density", "program": "our DFT code", "known_error": "In our tests on over 100 crystals, our DFT code's and VASP's mean charges of an element differed by 0.01 e in the median, and by about 0.3 e at most, in perchlorates, where our DFT code's match a calculation with all the electrons."}, "notes": ["A Bader charge is not an oxidation state: in a salt it's usually smaller, and in an alloy it also counts how the atoms share the space.", "Our own script averages the atoms' charges, and gives any maximum of the density on a bond between two like atoms of a non-metal or metalloid to those atoms.", "The remaining notes are on the crystal's structure and ground state.", "r²SCAN can choose the wrong magnetic order, or give one to a crystal that really has none."], "caution": "The crystal's structure or ground state is in some doubt; see the notes after the results.", "values": {"mean_charges_e": {"Li": 0.89, "V": 1.39, "Se": -1.04, "S": -1.23}, "mean_basin_volumes_Å3": {"Li": 3.5, "V": 10.3, "Se": 26.9, "S": 24.7}}, "structure": {"cell": {"a": 3.407, "c": 13.024}, "sites": [["Li", "2a", 0, 0, 0], ["V", "2a", 0, 0, 0.2337], ["Se", "2b", "1/3", "2/3", 0.3561], ["S", "2b", "1/3", "2/3", 0.1233]], "relaxed_in": "r²SCAN", "starting_structure": "a calculated one from the Open Quantum Materials Database"}, "ground_state": {"method": "r²SCAN", "program": "our DFT code", "energy_above_hull_meV_per_atom": 55, "magnetic_order": "antiferromagnetic"}, "notes_on_the_results": {"notes": ["The remaining notes are on the crystal's structure and ground state.", "A non-collinear magnetic order, of which none was calculated, is likely to be lower.", "In its magnetic order, a distortion shifts atoms by up to 0.01 Å, which is averaged out in the structure that is given.", "Without a U, the gap in r²SCAN of a compound with moments on an open d shell can be several times too narrow."]}, "run_times": {"this_property": ["Our DFT code, r²SCAN single point with Bader charges (32 atoms, 108 k-points, spin-polarised): 87 s on 16 vCPUs (Intel Xeon)."]}}